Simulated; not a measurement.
{"material": "amorphous Zn₄₂Zr₃₀In₂₈ oxide", "nominal_atomic_percent": {"In": 11.48, "O": 59.02, "Zn": 17.21, "Zr": 12.3}, "how_its_cells_were_made": "The learned potential PET-MAD-S 1.6 cooled 6 melts of about 102 atoms (starting temperature 3300 to 4000 K) at 74 to 250 K/ps, with its pressure corrected to DFT's, to 45% of their starting temperature, and then to 300 K in a few ps. VASP, in r²SCAN+rVV10 without spin, then relaxed each glass's atoms and volume at 0 K. Springs kept the hot anions from pairing. So fast a quench leaves more disorder than a real glass has, and the composition may really crystallise or unmix.", "cell": "Number 1 of 6. One cell's values scatter about the glass's.", "atoms_in_the_cell": {"In": 12, "O": 59, "Zn": 17, "Zr": 12}, "structure": {"method": "A learned potential's quench, last relaxed in r²SCAN+rVV10 by our DFT code.", "cubic_cell_side_angstrom": 10.85, "positions_angstrom": {"In": [[7.26, 4.59, 1.56], [1.74, 8.76, 6.63], [3.29, 0.77, 1.68], [8.14, 7.79, 1.32], [4.4, 3.21, 7.4], [0.01, 6.9, 3.57], [6.88, 0.31, 1.86], [8.63, 2.39, 9.83], [5.43, 2.0, 10.06], [7.59, 7.01, 9.18], [2.48, 5.76, 1.8], [4.81, 9.49, 7.97]], "O": [[5.5, 4.18, 2.68], [8.6, 3.24, 2.35], [9.48, 4.76, 7.37], [8.88, 10.18, 7.98], [7.51, 3.47, 4.9], [1.64, 1.07, 5.71], [4.27, 3.79, 9.63], [6.48, 3.11, 7.31], [6.59, 5.51, 8.17], [6.96, 3.55, 10.57], [7.21, 6.43, 2.65], [2.46, 9.46, 4.77], [0.2, 2.24, 2.87], [2.44, 4.55, 3.6], [3.83, 5.11, 6.96], [7.04, 1.18, 9.02], [10.3, 2.29, 5.38], [6.47, 9.13, 1.62], [2.99, 8.35, 10.4], [9.47, 6.24, 4.94], [0.28, 7.81, 10.66], [4.23, 2.44, 5.45], [10.62, 9.81, 5.39], [4.06, 6.84, 4.59], [9.13, 7.56, 7.85], [1.2, 6.95, 5.43], [9.71, 8.31, 2.56], [0.63, 10.36, 8.07], [6.46, 5.96, 5.5], [5.51, 9.79, 9.9], [5.92, 6.79, 10.56], [1.62, 2.74, 8.47], [5.18, 1.3, 1.1], [9.03, 0.32, 2.9], [2.89, 1.38, 3.54], [8.33, 0.67, 0.39], [5.53, 0.03, 6.45], [1.02, 10.6, 2.21], [8.42, 8.66, 10.25], [9.76, 2.01, 8.12], [7.7, 8.87, 4.9], [2.37, 0.47, 10.68], [8.27, 0.71, 5.74], [4.11, 1.42, 8.51], [3.04, 10.38, 7.24], [0.79, 7.59, 8.07], [3.54, 9.55, 1.68], [4.23, 6.95, 1.95], [4.79, 10.04, 4.05], [1.36, 4.05, 5.97], [6.68, 1.26, 3.67], [0.31, 5.45, 1.99], [1.9, 5.56, 10.54], [10.37, 2.56, 0.18], [8.66, 5.95, 0.18], [1.72, 7.75, 2.49], [10.78, 10.26, 10.72], [3.56, 7.72, 7.55], [6.4, 8.18, 7.67]], "Zn": [[5.41, 5.9, 3.52], [2.4, 7.06, 9.09], [6.95, 1.26, 7.09], [1.01, 10.58, 4.11], [9.26, 9.55, 3.99], [0.03, 3.43, 7.3], [10.39, 3.74, 1.76], [7.76, 6.97, 4.45], [5.23, 6.65, 6.94], [8.0, 8.85, 6.8], [5.64, 2.91, 4.1], [5.69, 5.01, 9.82], [2.34, 4.0, 9.63], [6.59, 10.45, 4.81], [10.6, 6.04, 0.18], [7.5, 10.29, 9.72], [10.32, 6.44, 6.73]], "Zr": [[8.72, 2.12, 4.08], [10.07, 0.56, 6.74], [4.9, 8.39, 0.4], [2.64, 5.53, 5.41], [10.28, 8.92, 9.08], [1.43, 2.67, 4.44], [1.49, 9.12, 0.8], [7.61, 4.61, 6.56], [3.65, 8.48, 3.46], [2.17, 0.83, 8.74], [10.28, 0.8, 1.27], [3.72, 0.43, 5.37]]}}, "density": {"method": "The volume that VASP's r²SCAN+rVV10 gave after the learned potential's quench.", "known_error": "It was 4% from the measured density (root mean square) in 45 oxide glasses and dense films.", "g_per_cm3": 5.89}, "thermal_conductivity": {"method": "Calculated by the harmonic theory of Allen and Feldman, in r²SCAN+rVV10 without spin, by our plane-wave PAW DFT code. That relaxed the cell's atoms again at its volume, to 0.003 eV/Å, and found its force constants by perturbation theory, at 500 eV and Γ. They were interpolated to 4×4×4 wavevectors, with the long-ranged forces of the Born charges. A mode's diffusivity sums its couplings to the others by the heat flux, and we gave that sum's delta function a Gaussian's standard deviation of 1 meV, which is four spacings of the lower half of the modes. The modes have Bose–Einstein statistics, and the structure is frozen at every temperature. Anharmonicity, the long free paths of sound waves, any electrons' heat and a film's interfaces are left out.", "known_error": "It usually reads low, and it failed its check on films. For about 55 bulk oxide glasses at room temperature, it gave a median 0.8 of the measured value, and 0.65 to 1.1 for eight in ten. About a quarter of those were measured as diffusivities, which we multiplied by our own heat capacities. For 19 oxide and nitride films the median was 0.8 too, but that range was 0.5 to 1.6, and it predicted the changes between one laboratory's films no better than assuming none. In–Zn and In–Ga–Zn oxides read 0.45 to 0.75, and no oxide of Hf or Zr could be checked. Other temperatures are nearly unchecked, and the cold values can be much lower still, as Si₃N₄'s was at 100 K.", "at_300_k_w_per_m_k": 0.838, "along_x_y_and_z_at_300_k_w_per_m_k": [0.858, 0.831, 0.824], "by_temperature_w_per_m_k": {"100 K": 0.452, "150 K": 0.605, "200 K": 0.712, "250 K": 0.786, "300 K": 0.838, "400 K": 0.9, "500 K": 0.933, "600 K": 0.953}}, "dielectric_response": {"method": "Perturbation theory in r²SCAN+rVV10 by our DFT code, on a shifted 2×2×2 mesh, with the ions' part from the harmonic modes at Γ. One soft mode can dominate that part in a cell.", "known_error": "These weren't themselves checked against measurements. In 356 oxide cells both constants were a median 2% above those of a method in VASP, whose static constant erred by about 25% against measured oxides. That one was 1.6 to 1.8 times too high for five of nine films with much La or Zr, and only 0.4 to 0.6 of the four highest measured constants, those of Nb₂O₅, SrTa₂O₆, LaLuO₃ and a bismuth borate.", "electronic_dielectric_constant": 4.36, "static_dielectric_constant": 17.6, "mean_born_charges_e": {"In": 3.25, "O": -2.28, "Zn": 2.15, "Zr": 4.92}}, "notes_on_the_results": {"remarks": ["1 of the 6 melts showed Bragg peaks at first, and ended amorphous only when cooled again, faster."]}, "run_times": ["r²SCAN+rVV10 relaxation, perturbation theory with a field and Allen–Feldman sums in our DFT code (100 atoms): 542 s on 16 vCPUs (AMD EPYC)."]}